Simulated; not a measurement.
{"material": "amorphous SiO₂/largely crystalline HfO₂ with an oxide layer of Nd", "family": "dipole layers between amorphous silica and largely crystalline hafnia", "design": {"dopant": "Nd", "codopant": null, "share": 50}, "added_cations_1e14_per_cm2": {"Nd": 7.26}, "method": "Learned potentials made this structure. NEP89 quenched the two films, and PET-MAD relaxed them, and then, with every mass set to 25 u, melted the middle of the stack at 5000 K, held it at 3200 K for 4.5 ps, cooled it to 1400 K in 9 ps and then to 100 K, and relaxed it. r²SCAN in our DFT code at 500 eV (PAW, Γ point, dipole correction) then relaxed it for up to 12 steps, towards 0.12 eV/Å. Atoms tagged 0 stayed where the potentials put them, and those tagged 2 moved as one body. The undoped stacks' and crystalline oxides' values were calculated beforehand in our DFT code, with the same PAW files. A threshold shift is the vacuum step of a blank, which is the same stack with a layer of HfO₂, less this stack's. The learned potential is poor for open 4f shells, so it melted La in place of Nd, and only the DFT relaxation tells the two apart. There Nd is trivalent, with its 4f electrons held in the core, so their levels are left out of the gap.", "check_against_measurements": "This method missed its check: for six elements, differences between mean shifts were 0.32 V off, where 0.25 was allowed and predicting no change gives 0.44. That supports a large change's direction, and not its size. The other quantities are unchecked. No measured shift was compared for Nd.", "limits": "There is no silicon channel, gate metal or fixed charge, and the layer was put at the interface by hand. The potentials have no explicit long-range electrostatics. PET-MAD's energies favour large dipoles more than r²SCAN's do, so it probably exaggerates differences between layers. The slab's free faces can set its gap. The melt's height is fixed by an assumed volume for each oxide, which the added thickness mostly repeats.", "note": "This is one small glass. Its step scatters from glass to glass by 0.6 to 1.2 V, depending on the layer, so only the mean of many is a prediction. A state's shares are as our DFT code divides it among the atoms, and another division would give other shares.", "caution": "Some of these results are doubtful; see the notes after them.", "zero_of_the_shifts": "The blank only adds HfO₂ to HfO₂, which should shift nothing, yet its vacuum step lies 0.26 ± 0.05 V from that of the stack with no layer, for an unknown cause. So the zero of these shifts is unsure by about that much, and those from the blank were mostly more negative than the measured ones.", "threshold_shift_of_all_cells_V": {"mean": -0.508, "standard_error": 0.069, "cells": 127, "mean_from_the_stack_with_no_layer": -0.242}, "r2SCAN": {"vacuum_step_hafnia_less_silica_eV": -1.903, "slab_gap_eV": 4.128, "highest_filled_state_shares": {"O": 0.95, "Si": 0.03, "Hf": 0.0, "Nd": 0.02}, "lowest_empty_state_shares": {"O": 0.42, "Si": 0.0, "Hf": 0.33, "Nd": 0.25}, "threshold_shift_V": 0.258, "largest_force_left_eV_per_angstrom": 0.263, "dopants": {"Nd": {"effective_coordination_number": 5.55, "oxygen_bond_angstrom": 2.386, "share_of_its_oxygens_on_Si": 0.45, "share_of_its_oxygens_on_Hf": 0.66}}, "Si_O_Si_bridges": 41, "oxygens_on_one_Si": 14, "O_O_bonds": 0}, "structure_from_the_learned_potentials": {"cell_angstrom": [10.5, 10.5, 29.0], "elements": "O O O O O O Si Si Si O O O Si O Si Si Si Si O O O O O Si O O O Si O O Si O O O Si O O O Si O O Si O O O O O Si Si O Si O O O O O Si O O Si O Si O Si Si Si O O Si O O O O Hf Hf O Hf Hf O O Hf O O O Hf O O O O O O O Hf O Hf O O O O O Hf Hf O O O Hf Hf Hf O Hf O Hf O O O Hf O Hf O O O O O Hf O O O O O Hf O O Hf O Hf O O O Hf O O Hf Hf O O Nd O O O O Nd O Nd O O Nd O O O Nd Nd Nd Nd O", "tags": "11001100000011010001100001110101101101101100000100001011100001010101011112222112122221212122212121222122211211112112121221211112221211111111221211111111111111111111", "positions_angstrom": [[4.521, 8.603, 13.083], [3.321, 5.296, 10.639], [2.245, 6.961, 5.853], [9.739, 0.756, 5.066], [10.493, 9.858, 12.401], [6.2, 10.086, 10.47], [4.377, 3.445, 6.634], [8.325, 4.834, 6.414], [2.793, 5.748, 6.781], [3.972, 4.904, 6.002], [1.731, 2.239, 8.704], [9.006, 8.667, 5.394], [3.598, 0.796, 11.256], [2.719, 9.964, 11.704], [6.05, 4.673, 8.642], [7.461, 9.834, 11.414], [5.438, 9.182, 6.47], [8.047, 7.608, 6.191], [8.058, 1.578, 6.837], [2.521, 2.028, 11.173], [3.754, 7.81, 10.511], [2.16, 9.079, 7.603], [0.265, 2.458, 6.642], [9.608, 6.411, 8.425], [4.755, 3.789, 8.194], [6.926, 3.95, 9.798], [2.764, 4.016, 12.98], [10.279, 10.247, 10.845], [3.973, 8.956, 5.795], [7.48, 5.27, 12.124], [6.451, 1.424, 6.714], [7.432, 0.325, 12.787], [0.192, 1.316, 10.741], [10.213, 9.863, 7.273], [7.954, 1.851, 13.262], [7.64, 2.752, 11.978], [1.187, 9.284, 5.196], [5.504, 6.051, 9.344], [1.918, 4.367, 14.336], [9.506, 5.06, 7.527], [9.395, 6.201, 9.969], [3.904, 4.814, 12.105], [5.422, 9.258, 8.113], [1.712, 4.614, 7.253], [3.032, 2.526, 6.52], [6.487, 8.022, 6.064], [5.645, 2.652, 6.002], [3.937, 6.438, 9.624], [9.346, 2.083, 5.976], [3.34, 6.514, 8.093], [2.411, 8.58, 6.067], [6.914, 4.845, 7.261], [1.256, 3.318, 18.17], [8.411, 7.38, 7.8], [0.62, 9.43, 9.751], [8.715, 10.174, 10.471], [1.229, 2.492, 10.233], [0.404, 7.352, 8.196], [8.251, 6.157, 5.477], [1.647, 2.975, 7.275], [6.047, 0.08, 5.911], [3.299, 8.435, 11.97], [5.942, 1.275, 8.247], [6.775, 4.006, 11.417], [10.173, 9.781, 5.652], [5.426, 0.02, 9.121], [8.738, 3.546, 5.493], [4.03, 0.529, 9.733], [0.667, 8.96, 8.217], [5.2, 3.874, 11.796], [2.189, 7.641, 12.845], [4.506, 1.104, 12.525], [3.418, 9.507, 15.429], [2.01, 4.323, 22.402], [9.007, 4.317, 22.408], [0.258, 0.182, 22.11], [0.263, 6.906, 23.503], [7.339, 8.246, 19.856], [5.541, 9.264, 20.242], [7.261, 5.432, 22.123], [6.832, 2.818, 19.829], [7.261, 0.183, 22.117], [5.512, 5.763, 23.934], [0.242, 2.903, 21.919], [3.759, 1.654, 23.503], [9.063, 9.493, 20.174], [2.008, 0.514, 23.92], [4.962, 6.942, 15.538], [5.507, 2.951, 23.887], [1.479, 7.999, 15.8], [2.018, 8.206, 23.866], [3.777, 8.156, 21.914], [0.254, 1.655, 23.502], [1.375, 6.465, 19.445], [3.768, 6.908, 23.502], [0.097, 8.803, 17.9], [9.014, 8.204, 23.88], [7.245, 9.274, 18.092], [2.014, 5.767, 23.926], [2.002, 2.953, 23.869], [5.513, 9.568, 22.398], [9.196, 10.4, 18.198], [9.01, 0.508, 23.928], [3.762, 0.183, 22.108], [5.518, 8.205, 23.878], [8.002, 5.47, 18.445], [7.596, 2.103, 16.626], [5.513, 4.318, 22.411], [1.849, 2.944, 15.156], [5.194, 10.424, 18.347], [6.371, 6.769, 18.873], [3.187, 7.501, 14.658], [5.504, 0.508, 23.926], [8.032, 1.466, 18.68], [8.918, 6.936, 19.705], [7.257, 1.654, 23.51], [1.997, 9.087, 20.213], [9.009, 9.568, 22.401], [4.574, 8.502, 17.858], [9.016, 5.761, 23.932], [3.767, 2.904, 21.922], [8.748, 0.401, 16.329], [3.765, 5.43, 22.118], [1.869, 9.762, 16.786], [5.249, 1.565, 19.586], [8.914, 4.189, 20.096], [5.654, 4.274, 20.323], [9.0, 2.952, 23.886], [7.255, 2.901, 21.925], [2.011, 9.572, 22.395], [9.164, 7.137, 14.062], [0.259, 5.429, 22.117], [0.283, 8.076, 19.78], [5.864, 0.92, 16.758], [0.535, 2.272, 16.622], [9.926, 5.326, 17.852], [0.987, 0.46, 15.496], [7.057, 2.116, 14.595], [0.4, 4.628, 19.463], [7.043, 3.716, 17.936], [0.257, 8.154, 21.917], [7.265, 6.908, 23.509], [6.248, 7.752, 16.787], [7.267, 8.153, 21.92], [7.585, 8.451, 12.176], [2.848, 2.034, 19.764], [3.24, 0.356, 18.005], [0.502, 0.808, 18.049], [0.613, 3.843, 10.756], [4.38, 6.017, 13.044], [9.916, 5.51, 11.938], [9.329, 3.099, 16.31], [6.498, 6.917, 13.5], [2.122, 4.107, 20.377], [6.839, 8.862, 15.172], [3.758, 7.336, 19.745], [9.505, 1.689, 13.61], [2.402, 5.632, 15.199], [7.795, 6.446, 16.669], [10.352, 6.254, 15.78], [9.063, 9.377, 14.267], [1.207, 1.321, 13.255], [5.25, 0.115, 14.454], [0.376, 4.699, 13.966]]}, "structure_after_r2SCAN": {"cell_angstrom": [10.5, 10.5, 29.0], "elements": "O O O O O O Si Si Si O O O Si O Si Si Si Si O O O O O Si O O O Si O O Si O O O Si O O O Si O O Si O O O O O Si Si O Si O O O O O Si O O Si O Si O Si Si Si O O Si O O O O Hf Hf O Hf Hf O O Hf O O O Hf O O O O O O O Hf O Hf O O O O O Hf Hf O O O Hf Hf Hf O Hf O Hf O O O Hf O Hf O O O O O Hf O O O O O Hf O O Hf O Hf O O O Hf O O Hf Hf O O Nd O O O O Nd O Nd O O Nd O O O Nd Nd Nd Nd O", "tags": "11001100000011010001100001110101101101101100000100001011100001010101011112222112122221212122212121222122211211112112121221211112221211111111221211111111111111111111", "positions_angstrom": [[4.649, 8.435, 12.921], [3.294, 5.202, 10.536], [2.245, 6.961, 5.853], [9.739, 0.756, 5.066], [10.465, 9.748, 12.292], [6.197, 10.01, 10.44], [4.377, 3.445, 6.634], [8.325, 4.834, 6.414], [2.793, 5.748, 6.781], [3.972, 4.904, 6.002], [1.731, 2.239, 8.704], [9.006, 8.667, 5.394], [3.614, 0.73, 11.276], [2.743, 9.888, 11.731], [6.05, 4.673, 8.642], [7.492, 9.633, 11.276], [5.438, 9.182, 6.47], [8.047, 7.608, 6.191], [8.058, 1.578, 6.837], [2.482, 1.911, 11.18], [3.722, 7.763, 10.452], [2.16, 9.079, 7.603], [0.265, 2.458, 6.642], [9.608, 6.411, 8.425], [4.755, 3.789, 8.194], [6.959, 3.9, 9.736], [2.781, 3.865, 12.854], [10.256, 10.198, 10.759], [3.973, 8.956, 5.795], [7.526, 4.944, 12.157], [6.451, 1.424, 6.714], [7.493, 0.035, 12.709], [0.149, 1.268, 10.686], [10.213, 9.863, 7.273], [7.937, 1.606, 13.107], [7.482, 2.408, 11.798], [1.187, 9.284, 5.196], [5.514, 6.034, 9.372], [1.947, 4.127, 14.22], [9.506, 5.06, 7.527], [9.41, 6.198, 9.97], [3.887, 4.67, 11.971], [5.422, 9.258, 8.113], [1.712, 4.614, 7.253], [3.032, 2.526, 6.52], [6.487, 8.022, 6.064], [5.645, 2.652, 6.002], [3.927, 6.391, 9.597], [9.346, 2.083, 5.976], [3.34, 6.514, 8.093], [2.411, 8.58, 6.067], [6.914, 4.845, 7.261], [1.466, 2.824, 17.935], [8.411, 7.38, 7.8], [0.694, 9.411, 9.743], [8.715, 10.065, 10.327], [1.217, 2.442, 10.232], [0.404, 7.352, 8.196], [8.251, 6.157, 5.477], [1.647, 2.975, 7.275], [6.047, 0.08, 5.911], [3.33, 8.354, 11.924], [5.942, 1.275, 8.247], [6.763, 3.776, 11.338], [10.173, 9.781, 5.652], [5.427, 0.013, 9.113], [8.738, 3.546, 5.493], [4.041, 0.509, 9.747], [0.667, 8.96, 8.217], [5.176, 3.731, 11.654], [2.252, 7.535, 12.812], [4.532, 1.014, 12.536], [3.579, 9.196, 15.306], [2.039, 3.712, 22.134], [9.037, 3.706, 22.14], [0.288, -0.429, 21.843], [0.293, 6.296, 23.236], [7.365, 7.669, 19.595], [5.556, 8.633, 19.988], [7.291, 4.821, 21.856], [7.085, 2.284, 19.575], [7.291, -0.428, 21.85], [5.542, 5.152, 23.667], [0.272, 2.292, 21.652], [3.789, 1.043, 23.236], [9.084, 8.907, 19.914], [2.038, -0.097, 23.653], [5.112, 6.509, 15.272], [5.536, 2.34, 23.62], [1.665, 7.651, 15.742], [2.048, 7.596, 23.599], [3.807, 7.545, 21.647], [0.284, 1.044, 23.235], [1.416, 5.923, 19.11], [3.798, 6.298, 23.235], [0.005, 8.207, 17.622], [9.043, 7.593, 23.613], [7.277, 8.772, 17.866], [2.044, 5.156, 23.659], [2.031, 2.342, 23.602], [5.543, 8.958, 22.131], [9.241, 9.848, 17.912], [9.039, -0.102, 23.66], [3.792, -0.428, 21.841], [5.548, 7.594, 23.61], [8.112, 4.967, 18.076], [7.662, 1.622, 16.407], [5.542, 3.707, 22.143], [1.856, 2.655, 14.941], [5.241, 9.906, 18.136], [6.447, 6.211, 18.547], [3.309, 7.187, 14.54], [5.534, -0.103, 23.658], [8.201, 0.981, 18.434], [8.957, 6.335, 19.45], [7.287, 1.044, 23.242], [2.025, 8.465, 19.903], [9.038, 8.957, 22.133], [4.597, 7.992, 17.592], [9.046, 5.15, 23.664], [3.797, 2.293, 21.654], [8.742, -0.14, 16.053], [3.795, 4.82, 21.851], [2.005, 9.438, 16.605], [5.614, 0.912, 19.425], [8.944, 3.593, 19.81], [5.526, 3.507, 19.987], [9.03, 2.341, 23.618], [7.285, 2.291, 21.657], [2.041, 8.962, 22.127], [9.308, 6.883, 13.877], [0.289, 4.818, 21.85], [0.289, 7.503, 19.496], [5.92, 0.455, 16.568], [0.654, 1.832, 16.423], [10.04, 4.778, 17.544], [1.149, 0.106, 15.225], [7.037, 1.82, 14.45], [0.49, 4.068, 19.182], [7.09, 3.218, 17.687], [0.287, 7.543, 21.65], [7.295, 6.298, 23.242], [6.356, 7.303, 16.535], [7.297, 7.542, 21.652], [7.66, 8.21, 11.955], [3.58, 2.129, 19.3], [3.355, 0.037, 17.892], [0.544, 0.239, 17.705], [0.612, 3.776, 10.803], [4.369, 5.883, 12.889], [9.856, 5.393, 11.935], [9.413, 2.551, 16.18], [6.488, 6.738, 13.244], [2.194, 3.701, 20.139], [6.891, 8.458, 14.927], [3.7, 6.915, 19.437], [9.487, 1.605, 13.433], [2.5, 5.327, 15.132], [7.962, 6.051, 16.389], [10.476, 6.058, 15.656], [9.067, 9.083, 14.033], [1.158, 1.143, 13.108], [5.354, -0.19, 14.299], [0.418, 4.539, 13.901]]}, "notes_on_the_results": {"known_limit": "Where our DFT code holds a lanthanide's 4f shell in the core, it uses pslibrary's PAW files with an added f projector. That projector was set by agreement with VASP, so a repeat in VASP isn't wholly independent. "}, "run_times": ["melt and quench of 2 cells with the learned potential PET-MAD, 64 runs (164 atoms): 2,869 to 5,592 s each on 4 vCPUs (AMD EPYC, Intel Xeon).", "r²SCAN relaxation in our DFT code, 127 runs (164 atoms): 146 to 1,504 s each on 16 vCPUs (AMD EPYC, Intel Xeon).", "HSE06 single point in our DFT code, 4 runs (164 atoms): 504 to 680 s each on 16 vCPUs (AMD EPYC, Intel Xeon)."]}